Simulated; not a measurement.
{"material": "amorphous SiO₂/largely crystalline HfO₂ with an oxide layer of 75% Sc and 25% Al", "family": "dipole layers between amorphous silica and largely crystalline hafnia", "design": {"dopant": "Sc", "codopant": "Al", "share": 25}, "added_cations_1e14_per_cm2": {"Al": 1.81, "Sc": 5.44}, "method": "Learned potentials made this structure. NEP89 quenched the two films, and PET-MAD relaxed them, and then, with every mass set to 25 u, melted the middle of the stack at 5000 K, held it at 3200 K for 4.5 ps, cooled it to 1400 K in 9 ps and then to 100 K, and relaxed it. r²SCAN at 500 eV (PAW, Γ point, dipole correction) then relaxed it for up to 12 steps, towards 0.12 eV/Å. Atoms tagged 0 stayed where the potentials put them, and those tagged 2 moved as one body. The undoped stacks' and crystalline oxides' values were calculated beforehand in the DFT code, with the same PAW files. A threshold shift is the vacuum step of a blank, which is the same stack with a layer of HfO₂, less this stack's.", "check_against_measurements": "This method missed its check: for six elements, differences between mean shifts were 0.32 V off, where 0.25 was allowed and predicting no change gives 0.44. That supports a large change's direction, and not its size. The other quantities are unchecked. Measured with Al alone, in other stacks: +40 mV for each 10¹⁴/cm² (Suarez-Segovia et al., IEEE Electron Device Letters), and +0.12 V for 0.56 nm of its oxide (Zheng et al., IEEE Transactions on Electron Devices, 2022). Measured with Sc alone, in other stacks: −0.05 V for a whole film of its oxide, with fixed charge taken out (Adachi et al., ECS Transactions 11(4), 157, 2007).", "limits": "There is no silicon channel, gate metal or fixed charge, and the layer was put at the interface by hand. The potentials have no explicit long-range electrostatics. PET-MAD's energies favour large dipoles more than r²SCAN's do, so it probably exaggerates differences between layers. The slab's free faces can set its gap. The melt's height is fixed by an assumed volume for each oxide, which the added thickness mostly repeats.", "note": "This is one small glass. Its step scatters from glass to glass by 0.6 to 1.2 V, depending on the layer, so only the mean of many is a prediction. A state's shares are as the DFT code divides it among the atoms, and another division would give other shares.", "zero_of_the_shifts": "The blank only adds HfO₂ to HfO₂, which should shift nothing, yet its vacuum step lies 0.26 ± 0.05 V from that of the stack with no layer, for an unknown cause. So the zero of these shifts is unsure by about that much, and those from the blank were mostly more negative than the measured ones. This layer's mean shift is negative from the blank and positive from the stack with no layer, so the calculation doesn't show which way it moves a threshold.", "threshold_shift_of_all_cells_V": {"mean": -0.063, "standard_error": 0.067, "cells": 127, "mean_from_the_stack_with_no_layer": 0.198}, "r2SCAN": {"vacuum_step_hafnia_less_silica_eV": -0.538, "slab_gap_eV": 3.939, "highest_filled_state_shares": {"Si": 0.0, "O": 0.95, "Hf": 0.04, "Al": 0.0, "Sc": 0.01}, "lowest_empty_state_shares": {"Si": 0.0, "O": 0.32, "Hf": 0.25, "Al": 0.0, "Sc": 0.43}, "threshold_shift_V": -0.866, "largest_force_left_eV_per_angstrom": 0.2, "dopants": {"Al": {"effective_coordination_number": 4.43, "oxygen_bond_angstrom": 1.812, "share_of_its_oxygens_on_Si": 0.56, "share_of_its_oxygens_on_Hf": 0.67}, "Sc": {"effective_coordination_number": 4.88, "oxygen_bond_angstrom": 2.076, "share_of_its_oxygens_on_Si": 0.22, "share_of_its_oxygens_on_Hf": 0.85}}, "Si_O_Si_bridges": 42, "oxygens_on_one_Si": 12, "O_O_bonds": 0}, "structure_from_the_learned_potentials": {"cell_angstrom": [10.5, 10.5, 28.0], "elements": "Si O Si O O Si Si O Si O O O O Si O Si O O O O Si O Si O O Si Si Si O O O O Si O O Si O O O Si O O O Si O Si O O O O O O O Si Si O O O O O O O Si Si Si O Si O O Si O O O Hf O O O Hf Hf O Hf O O O O O O O O O O Hf O O O Hf O O O Hf O O O O O Hf O O O Hf O Hf O Hf Hf O Hf O O O O O Hf Hf O Hf Hf O O O Hf O Hf Hf O O Hf O O O Hf O Hf Hf O Al Sc O O O O Al O O Sc Sc Sc O O O O Sc O Sc", "tags": "00001100011011111111101000011110101011010100110101001100111000000000110012211121221212212221111111212211222122122122121112221111221221122122211111111111111111111111", "positions_angstrom": [[4.75, 7.036, 8.512], [2.42, 5.132, 5.766], [0.911, 1.338, 6.031], [9.968, 1.146, 5.262], [6.42, 2.884, 12.153], [7.334, 5.631, 9.217], [4.015, 5.354, 6.144], [6.361, 6.863, 8.722], [9.177, 10.267, 5.695], [0.066, 8.627, 9.821], [3.886, 9.685, 10.904], [8.077, 5.046, 7.865], [3.155, 2.552, 11.999], [3.113, 10.121, 9.545], [6.37, 4.726, 10.211], [0.292, 10.153, 10.461], [2.699, 4.527, 10.312], [6.072, 8.529, 11.7], [4.576, 4.773, 12.103], [2.4, 8.76, 8.896], [1.511, 4.67, 9.256], [4.184, 5.686, 7.753], [4.549, 8.268, 11.303], [8.884, 2.545, 7.977], [4.571, 6.675, 5.356], [6.017, 2.934, 6.119], [1.333, 4.062, 6.36], [6.124, 4.524, 11.82], [3.732, 7.827, 12.66], [0.41, 2.157, 13.005], [4.257, 0.605, 8.842], [9.097, 10.41, 7.335], [3.64, 8.706, 14.03], [2.568, 8.235, 5.375], [1.748, 0.347, 10.115], [8.727, 3.839, 7.004], [0.047, 10.261, 12.04], [6.688, 1.314, 9.86], [7.56, 3.459, 5.914], [9.396, 4.376, 10.79], [10.188, 4.301, 6.366], [6.892, 5.392, 12.934], [1.618, 2.688, 5.525], [0.97, 7.788, 8.728], [1.173, 6.242, 8.99], [7.408, 1.936, 11.178], [4.386, 8.223, 7.452], [9.708, 0.656, 9.736], [6.209, 0.022, 7.371], [7.976, 0.696, 12.065], [0.701, 8.116, 7.193], [10.209, 9.089, 5.175], [0.171, 4.037, 9.881], [3.122, 4.162, 11.827], [6.171, 10.5, 5.741], [0.667, 1.459, 7.631], [8.643, 5.717, 10.232], [2.208, 4.929, 12.929], [4.274, 7.234, 10.057], [5.818, 1.536, 5.28], [7.659, 10.104, 5.165], [1.819, 3.884, 7.881], [4.148, 8.184, 5.829], [5.887, 1.155, 8.481], [1.2, 8.951, 5.889], [4.926, 4.071, 5.726], [9.696, 1.158, 8.221], [5.078, 9.391, 5.24], [8.527, 3.008, 10.741], [10.048, 3.487, 13.543], [1.77, 10.483, 5.901], [5.759, 2.565, 7.69], [6.544, 7.553, 19.18], [4.181, 2.339, 22.411], [0.18, 9.342, 20.822], [9.144, 8.008, 18.987], [1.498, 0.335, 19.198], [2.11, 5.786, 18.266], [6.847, 7.589, 21.308], [4.948, 3.994, 17.59], [4.183, 5.837, 22.41], [3.038, 0.589, 22.832], [9.541, 3.902, 18.706], [5.48, 7.587, 22.78], [9.021, 6.502, 15.53], [0.183, 5.841, 20.822], [5.431, 9.341, 20.824], [7.156, 1.944, 16.757], [0.228, 4.088, 22.777], [7.957, 2.339, 21.019], [7.959, 5.839, 21.017], [2.283, 1.429, 13.335], [3.966, 6.665, 17.999], [0.109, 4.398, 14.764], [6.774, 4.152, 19.28], [6.215, 2.41, 18.493], [2.537, 4.952, 16.36], [6.932, 0.643, 14.49], [8.287, 4.089, 22.83], [9.355, 5.92, 19.026], [5.428, 2.34, 20.824], [3.039, 7.59, 22.832], [9.573, 0.491, 18.356], [1.521, 7.633, 19.124], [0.178, 2.338, 20.819], [9.432, 2.338, 22.407], [3.036, 4.09, 22.835], [8.774, 2.524, 13.863], [5.478, 4.088, 22.78], [9.435, 9.338, 22.41], [6.8, 0.616, 19.227], [9.432, 5.838, 22.407], [0.231, 0.59, 22.779], [0.307, 2.3, 18.489], [1.596, 4.089, 21.306], [2.709, 9.34, 21.02], [1.715, 5.727, 14.616], [5.431, 5.838, 20.823], [4.238, 9.401, 17.002], [9.559, 10.388, 14.558], [9.975, 2.462, 16.651], [8.289, 0.591, 22.835], [4.183, 9.339, 22.409], [6.846, 0.589, 21.309], [4.665, 1.39, 17.644], [0.197, 9.207, 18.644], [5.933, 5.794, 18.309], [2.45, 2.628, 14.766], [2.706, 2.34, 21.021], [2.71, 5.838, 21.02], [5.699, 0.227, 16.029], [5.479, 0.591, 22.781], [1.595, 0.588, 21.305], [3.524, 3.002, 16.442], [2.168, 1.897, 17.426], [7.958, 9.339, 21.026], [1.597, 7.589, 21.306], [7.499, 4.369, 15.402], [8.288, 7.586, 22.834], [0.23, 7.59, 22.778], [6.845, 4.089, 21.306], [3.247, 7.534, 15.161], [7.219, 6.283, 14.774], [9.785, 8.317, 14.975], [7.904, 8.132, 14.004], [4.344, 7.663, 16.579], [6.865, 9.561, 13.164], [0.76, 7.356, 14.162], [7.899, 5.724, 17.726], [0.224, 5.894, 17.538], [1.708, 4.06, 19.149], [9.524, 0.841, 13.068], [7.309, 9.759, 16.805], [2.744, 10.053, 13.933], [7.469, 9.258, 18.726], [3.182, 0.241, 18.144], [6.793, 2.675, 14.578], [4.936, 2.104, 15.223], [9.824, 4.552, 12.338], [5.152, 9.259, 14.464], [0.02, 9.045, 16.678], [9.244, 4.475, 16.515], [5.849, 6.763, 16.233], [8.889, 0.748, 16.396]]}, "structure_after_r2SCAN": {"cell_angstrom": [10.5, 10.5, 28.0], "elements": "Si O Si O O Si Si O Si O O O O Si O Si O O O O Si O Si O O Si Si Si O O O O Si O O Si O O O Si O O O Si O Si O O O O O O O Si Si O O O O O O O Si Si Si O Si O O Si O O O Hf O O O Hf Hf O Hf O O O O O O O O O O Hf O O O Hf O O O Hf O O O O O Hf O O O Hf O Hf O Hf Hf O Hf O O O O O Hf Hf O Hf Hf O O O Hf O Hf Hf O O Hf O O O Hf O Hf Hf O Al Sc O O O O Al O O Sc Sc Sc O O O O Sc O Sc", "tags": "00001100011011111111101000011110101011010100110101001100111000000000110012211121221212212221111111212211222122122122121112221111221221122122211111111111111111111111", "positions_angstrom": [[4.75, 7.036, 8.512], [2.42, 5.132, 5.766], [0.911, 1.338, 6.031], [9.968, 1.146, 5.262], [6.431, 2.793, 12.081], [7.294, 5.6, 9.209], [4.015, 5.354, 6.144], [6.361, 6.863, 8.722], [9.177, 10.267, 5.695], [0.061, 8.606, 9.825], [3.898, 9.631, 10.906], [8.077, 5.046, 7.865], [3.071, 2.299, 11.818], [3.13, 10.117, 9.559], [6.3, 4.651, 10.127], [0.296, 10.116, 10.462], [2.708, 4.434, 10.268], [6.049, 8.355, 11.567], [4.519, 4.512, 12.096], [2.376, 8.805, 8.874], [1.506, 4.666, 9.258], [4.184, 5.686, 7.753], [4.509, 8.16, 11.237], [8.884, 2.545, 7.977], [4.571, 6.675, 5.356], [6.017, 2.934, 6.119], [1.333, 4.062, 6.36], [6.066, 4.425, 11.739], [3.626, 7.608, 12.482], [0.247, 2.061, 12.752], [4.256, 0.608, 8.858], [9.097, 10.41, 7.335], [3.52, 8.436, 13.874], [2.568, 8.235, 5.375], [1.774, 0.32, 10.215], [8.727, 3.839, 7.004], [0.126, 10.204, 12.065], [6.717, 1.244, 9.826], [7.56, 3.459, 5.914], [9.34, 4.348, 10.772], [10.188, 4.301, 6.366], [6.813, 5.391, 12.761], [1.618, 2.688, 5.525], [0.97, 7.788, 8.728], [1.215, 6.25, 8.99], [7.439, 1.862, 11.138], [4.386, 8.223, 7.452], [9.746, 0.636, 9.733], [6.209, 0.022, 7.371], [7.986, 0.573, 11.963], [0.701, 8.116, 7.193], [10.209, 9.089, 5.175], [0.147, 4.08, 9.884], [3.075, 3.906, 11.752], [6.171, 10.5, 5.741], [0.667, 1.459, 7.631], [8.574, 5.691, 10.242], [2.112, 4.622, 12.842], [4.172, 7.172, 9.992], [5.818, 1.536, 5.28], [7.659, 10.104, 5.165], [1.819, 3.884, 7.881], [4.148, 8.184, 5.829], [5.887, 1.155, 8.481], [1.2, 8.951, 5.889], [4.926, 4.071, 5.726], [9.696, 1.158, 8.221], [5.078, 9.391, 5.24], [8.514, 2.955, 10.653], [9.926, 3.314, 13.441], [1.77, 10.483, 5.901], [5.759, 2.565, 7.69], [6.359, 7.126, 18.93], [3.995, 1.897, 22.139], [-0.006, 8.901, 20.551], [8.927, 7.668, 18.538], [1.372, -0.077, 18.866], [1.951, 5.365, 18.046], [6.661, 7.147, 21.036], [4.566, 3.617, 17.426], [3.997, 5.396, 22.138], [2.852, 0.148, 22.561], [9.369, 3.584, 18.59], [5.294, 7.146, 22.508], [8.938, 6.38, 15.477], [-0.003, 5.399, 20.55], [5.245, 8.9, 20.552], [6.74, 1.632, 16.619], [0.042, 3.647, 22.505], [7.771, 1.897, 20.747], [7.773, 5.398, 20.745], [2.039, 1.016, 12.906], [3.784, 6.295, 17.784], [0.01, 4.164, 14.682], [6.505, 3.657, 18.997], [5.66, 1.978, 18.35], [2.382, 4.634, 16.086], [6.827, 0.443, 14.368], [8.101, 3.648, 22.558], [9.216, 5.594, 18.802], [5.242, 1.899, 20.552], [2.853, 7.148, 22.56], [9.355, 0.048, 18.04], [1.25, 7.143, 18.91], [-0.008, 1.896, 20.548], [9.246, 1.896, 22.135], [2.85, 3.648, 22.563], [8.679, 2.321, 13.814], [5.292, 3.646, 22.508], [9.249, 8.897, 22.139], [6.507, 0.213, 18.948], [9.246, 5.396, 22.136], [0.045, 0.149, 22.508], [0.038, 1.969, 18.273], [1.41, 3.648, 21.035], [2.523, 8.898, 20.748], [1.573, 5.534, 14.434], [5.245, 5.397, 20.551], [4.036, 9.035, 16.647], [9.46, 10.187, 14.508], [9.573, 2.201, 16.497], [8.103, 0.15, 22.563], [3.997, 8.898, 22.137], [6.66, 0.148, 21.037], [4.139, 0.979, 17.269], [0.022, 8.826, 18.412], [5.74, 5.367, 18.099], [2.222, 2.029, 14.472], [2.52, 1.898, 20.75], [2.524, 5.397, 20.748], [5.438, -0.053, 15.816], [5.293, 0.149, 22.51], [1.409, 0.147, 21.033], [3.22, 2.671, 16.12], [1.687, 1.663, 17.012], [7.772, 8.898, 20.755], [1.412, 7.148, 21.034], [7.361, 4.196, 15.152], [8.103, 7.145, 22.562], [0.044, 7.149, 22.507], [6.659, 3.648, 21.034], [3.125, 7.191, 14.929], [7.16, 6.152, 14.642], [9.794, 8.118, 14.899], [7.908, 7.972, 13.869], [4.181, 7.296, 16.39], [6.844, 9.371, 13.043], [0.599, 7.146, 13.894], [7.714, 5.314, 17.548], [0.074, 5.464, 17.3], [1.53, 3.627, 18.89], [9.432, 0.727, 13.068], [7.038, 9.433, 16.549], [2.575, 9.74, 13.808], [7.205, 8.871, 18.445], [2.463, -0.177, 17.22], [6.59, 2.469, 14.468], [4.742, 1.915, 14.953], [9.671, 4.484, 12.34], [5.043, 9.024, 14.206], [0.522, 8.75, 16.469], [9.059, 4.184, 16.332], [5.706, 6.46, 16.038], [8.486, 0.547, 16.206]]}, "run_times": ["melt and quench of 2 cells with the learned potential PET-MAD, 64 runs (164 atoms): 2,057 to 5,938 s each on 4 vCPUs (AMD EPYC, Intel Xeon).", "r²SCAN relaxation, 128 runs (164 atoms): 103 to 852 s each on 16 vCPUs (AMD EPYC, Intel Xeon).", "HSE06 single point, 4 runs (164 atoms): 403 to 654 s each on 16 vCPUs (AMD EPYC)."]}